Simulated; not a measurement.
{"series": "A free film of antipolar orthorhombic (Pbca) ZrO2 with (100) faces, 6 layers of cations thick, at its crystal's own lattice, with n × (O added as a peroxide) on each face of the cell", "what_changes": "the number n", "about": "These values are gathered from the members' own records, and the series may have further members that aren't given here. A pair of members is compared in the methods that have both. The methods disagree on it if two put it in opposite orders, each by more than any stated margin, and it's otherwise too close to tell if one is within that margin. Signs are counted likewise. A percentage is null where the mean size is within the margin. Agreement between methods doesn't show that they're right.", "quantities": [{"quantity": "the mean surface energy of its two faces, against free O2 at 0 K, in J/m²", "methods_and_checks": ["Single points, in VASP unless another code is named, on r²SCAN+rVV10 structures that the learned potential PET-MAD searched, at 0 K with static nuclei. One-shot HSE06 is HSE06's energy and levels on r²SCAN+rVV10's orbitals, without self-consistency. It hasn't been checked against measurements. A search with twice the effort, from another seed, found a lower form, by over 0.02 J/m², in 3 of 34 films with an ending or moved ions that keep their phase. The largest gain was 0.09 J/m², or 8% of their mean surface energy. The records give the forms so found, but a film with no such start may have missed as much."], "members": [{"member": "n = 1", "note": "The bare film that its change counts from is only metastable, 0.33 J/m² over one that has left the phase, in r²SCAN+rVV10.", "r²SCAN+rVV10": 2.147, "r²SCAN": 1.941, "PBEsol": 1.802, "LDA": 1.945, "one-shot HSE06": 1.921, "HSE06": 1.912}, {"member": "n = 2", "note": "The bare film that its change counts from is only metastable, 0.33 J/m² over one that has left the phase, in r²SCAN+rVV10.", "r²SCAN+rVV10": 2.226, "r²SCAN": 2.094, "PBEsol": 1.783, "LDA": 1.681, "one-shot HSE06": 2.094, "HSE06": 2.079}], "agreement": {"margin": 0.02, "all methods": {"on_each_member's_sign": {"agree": 2, "disagree": 0}, "on_each_pair's_order": {"agree": 0, "disagree": 1}}, "r²SCAN against r²SCAN+rVV10": {"on_each_member's_sign": {"agree": 2, "disagree": 0}, "on_each_pair's_order": {"agree": 1, "disagree": 0}, "mean_difference": -0.169, "mean_absolute_difference_as_percent_of_the_mean_size": 7.7, "mean_absolute_difference_in_changes_between_members_as_percent_of_their_mean_size": 93.7}, "PBEsol against r²SCAN+rVV10": {"on_each_member's_sign": {"agree": 2, "disagree": 0}, "on_each_pair's_order": {"agree": 0, "disagree": 0, "too_close_to_tell": 1}, "mean_difference": -0.394, "mean_absolute_difference_as_percent_of_the_mean_size": 18.0, "mean_absolute_difference_in_changes_between_members_as_percent_of_their_mean_size": 124.1}, "LDA against r²SCAN+rVV10": {"on_each_member's_sign": {"agree": 2, "disagree": 0}, "on_each_pair's_order": {"agree": 0, "disagree": 1}, "mean_difference": -0.373, "mean_absolute_difference_as_percent_of_the_mean_size": 17.1, "mean_absolute_difference_in_changes_between_members_as_percent_of_their_mean_size": 434.2}, "one-shot HSE06 against r²SCAN+rVV10": {"on_each_member's_sign": {"agree": 2, "disagree": 0}, "on_each_pair's_order": {"agree": 1, "disagree": 0}, "mean_difference": -0.179, "mean_absolute_difference_as_percent_of_the_mean_size": 8.2, "mean_absolute_difference_in_changes_between_members_as_percent_of_their_mean_size": 119.0}, "HSE06 against r²SCAN+rVV10": {"on_each_member's_sign": {"agree": 2, "disagree": 0}, "on_each_pair's_order": {"agree": 1, "disagree": 0}, "mean_difference": -0.191, "mean_absolute_difference_as_percent_of_the_mean_size": 8.7, "mean_absolute_difference_in_changes_between_members_as_percent_of_their_mean_size": 111.4}}}, {"quantity": "the film's energy over the compound's usual crystal, against free O2 at 0 K, in meV per cation", "methods_and_checks": ["Single points, in VASP unless another code is named, on r²SCAN+rVV10 structures that the learned potential PET-MAD searched, at 0 K with static nuclei. One-shot HSE06 is HSE06's energy and levels on r²SCAN+rVV10's orbitals, without self-consistency. It hasn't been checked against measurements. A search with twice the effort, from another seed, found a lower form, by over 0.02 J/m², in 3 of 34 films with an ending or moved ions that keep their phase. The largest gain was 0.09 J/m², or 8% of their mean surface energy. The records give the forms so found, but a film with no such start may have missed as much."], "members": [{"member": "n = 1", "note": "The bare film that its change counts from is only metastable, 0.33 J/m² over one that has left the phase, in r²SCAN+rVV10.", "r²SCAN+rVV10": 618.7, "r²SCAN": 580.2, "PBEsol": 542.8, "LDA": 567.8, "one-shot HSE06": 589.2, "HSE06": 587.5}, {"member": "n = 2", "note": "The bare film that its change counts from is only metastable, 0.33 J/m² over one that has left the phase, in r²SCAN+rVV10.", "r²SCAN+rVV10": 640.7, "r²SCAN": 622.8, "PBEsol": 537.5, "LDA": 494.5, "one-shot HSE06": 637.3, "HSE06": 633.8}], "agreement": {"margin": 3.0, "all methods": {"on_each_member's_sign": {"agree": 2, "disagree": 0}, "on_each_pair's_order": {"agree": 0, "disagree": 1}}, "r²SCAN against r²SCAN+rVV10": {"on_each_member's_sign": {"agree": 2, "disagree": 0}, "on_each_pair's_order": {"agree": 1, "disagree": 0}, "mean_difference": -28.2, "mean_absolute_difference_as_percent_of_the_mean_size": 4.5, "mean_absolute_difference_in_changes_between_members_as_percent_of_their_mean_size": 93.6}, "PBEsol against r²SCAN+rVV10": {"on_each_member's_sign": {"agree": 2, "disagree": 0}, "on_each_pair's_order": {"agree": 0, "disagree": 1}, "mean_difference": -89.6, "mean_absolute_difference_as_percent_of_the_mean_size": 14.2, "mean_absolute_difference_in_changes_between_members_as_percent_of_their_mean_size": 124.1}, "LDA against r²SCAN+rVV10": {"on_each_member's_sign": {"agree": 2, "disagree": 0}, "on_each_pair's_order": {"agree": 0, "disagree": 1}, "mean_difference": -98.6, "mean_absolute_difference_as_percent_of_the_mean_size": 15.7, "mean_absolute_difference_in_changes_between_members_as_percent_of_their_mean_size": 433.2}, "one-shot HSE06 against r²SCAN+rVV10": {"on_each_member's_sign": {"agree": 2, "disagree": 0}, "on_each_pair's_order": {"agree": 1, "disagree": 0}, "mean_difference": -16.5, "mean_absolute_difference_as_percent_of_the_mean_size": 2.6, "mean_absolute_difference_in_changes_between_members_as_percent_of_their_mean_size": 118.6}, "HSE06 against r²SCAN+rVV10": {"on_each_member's_sign": {"agree": 2, "disagree": 0}, "on_each_pair's_order": {"agree": 1, "disagree": 0}, "mean_difference": -19.1, "mean_absolute_difference_as_percent_of_the_mean_size": 3.0, "mean_absolute_difference_in_changes_between_members_as_percent_of_their_mean_size": 110.5}}}, {"quantity": "the film's gap, in eV", "methods_and_checks": ["Single points, in VASP unless another code is named, on r²SCAN+rVV10 structures that the learned potential PET-MAD searched, at 0 K with static nuclei. One-shot HSE06 is HSE06's energy and levels on r²SCAN+rVV10's orbitals, without self-consistency. The crystals' ionisation energies in HSE06, one-shot or self-consistent, against 9 from photoemission on oxides and GaN: 7% off on average (our mark is 10%), and 3 are too large in size; the changes between them are 71% off (mark 50%), and 24 of 27 go the right way. This missed our marks. A search with twice the effort, from another seed, found a lower form, by over 0.02 J/m², in 3 of 34 films with an ending or moved ions that keep their phase. The largest gain was 0.09 J/m², or 8% of their mean surface energy. The records give the forms so found, but a film with no such start may have missed as much. One-shot gaps are wider than self-consistent ones by 10% in TiO2, 32% in CeO2, and within 5% of them in our other compounds that had both."], "members": [{"member": "n = 1", "note": "The bare film that its change counts from is only metastable, 0.33 J/m² over one that has left the phase, in r²SCAN+rVV10.", "r²SCAN+rVV10": 3.72, "one-shot HSE06": 5.09, "HSE06": 4.98}, {"member": "n = 2", "note": "The bare film that its change counts from is only metastable, 0.33 J/m² over one that has left the phase, in r²SCAN+rVV10.", "r²SCAN+rVV10": 2.92, "one-shot HSE06": 4.16, "HSE06": 3.95}], "agreement": {"margin": 0.05, "all methods": {"on_each_member's_sign": {"agree": 2, "disagree": 0}, "on_each_pair's_order": {"agree": 1, "disagree": 0}}, "one-shot HSE06 against r²SCAN+rVV10": {"on_each_member's_sign": {"agree": 2, "disagree": 0}, "on_each_pair's_order": {"agree": 1, "disagree": 0}, "mean_difference": 1.3, "mean_absolute_difference_as_percent_of_the_mean_size": 39.3, "mean_absolute_difference_in_changes_between_members_as_percent_of_their_mean_size": 16.2}, "HSE06 against r²SCAN+rVV10": {"on_each_member's_sign": {"agree": 2, "disagree": 0}, "on_each_pair's_order": {"agree": 1, "disagree": 0}, "mean_difference": 1.15, "mean_absolute_difference_as_percent_of_the_mean_size": 34.5, "mean_absolute_difference_in_changes_between_members_as_percent_of_their_mean_size": 28.7}}}, {"quantity": "the crystal's ionisation energy through the film's faces, as their mean, in eV", "methods_and_checks": ["Single points, in VASP unless another code is named, on r²SCAN+rVV10 structures that the learned potential PET-MAD searched, at 0 K with static nuclei. One-shot HSE06 is HSE06's energy and levels on r²SCAN+rVV10's orbitals, without self-consistency. The crystals' ionisation energies in HSE06, one-shot or self-consistent, against 9 from photoemission on oxides and GaN: 7% off on average (our mark is 10%), and 3 are too large in size; the changes between them are 71% off (mark 50%), and 24 of 27 go the right way. This missed our marks. A search with twice the effort, from another seed, found a lower form, by over 0.02 J/m², in 3 of 34 films with an ending or moved ions that keep their phase. The largest gain was 0.09 J/m², or 8% of their mean surface energy. The records give the forms so found, but a film with no such start may have missed as much. One-shot gaps are wider than self-consistent ones by 10% in TiO2, 32% in CeO2, and within 5% of them in our other compounds that had both."], "members": [{"member": "n = 1", "note": "The bare film that its change counts from is only metastable, 0.33 J/m² over one that has left the phase, in r²SCAN+rVV10.", "r²SCAN+rVV10": 7.81, "one-shot HSE06": 8.57, "HSE06": 8.58}, {"member": "n = 2", "note": "The bare film that its change counts from is only metastable, 0.33 J/m² over one that has left the phase, in r²SCAN+rVV10.", "r²SCAN+rVV10": 9.43, "one-shot HSE06": 10.19, "HSE06": 10.36}], "agreement": {"margin": 0.05, "all methods": {"on_each_member's_sign": {"agree": 2, "disagree": 0}, "on_each_pair's_order": {"agree": 1, "disagree": 0}}, "one-shot HSE06 against r²SCAN+rVV10": {"on_each_member's_sign": {"agree": 2, "disagree": 0}, "on_each_pair's_order": {"agree": 1, "disagree": 0}, "mean_difference": 0.76, "mean_absolute_difference_as_percent_of_the_mean_size": 8.8, "mean_absolute_difference_in_changes_between_members_as_percent_of_their_mean_size": 0.0}, "HSE06 against r²SCAN+rVV10": {"on_each_member's_sign": {"agree": 2, "disagree": 0}, "on_each_pair's_order": {"agree": 1, "disagree": 0}, "mean_difference": 0.85, "mean_absolute_difference_as_percent_of_the_mean_size": 9.9, "mean_absolute_difference_in_changes_between_members_as_percent_of_their_mean_size": 9.9}}}, {"quantity": "the energy of the change from the bare film, against free O2 at 0 K, in eV for each (O added as a peroxide)", "methods_and_checks": ["Single points, in VASP unless another code is named, on r²SCAN+rVV10 structures that the learned potential PET-MAD searched, at 0 K with static nuclei. One-shot HSE06 is HSE06's energy and levels on r²SCAN+rVV10's orbitals, without self-consistency. It hasn't been checked against measurements. A search with twice the effort, from another seed, found a lower form, by over 0.02 J/m², in 3 of 34 films with an ending or moved ions that keep their phase. The largest gain was 0.09 J/m², or 8% of their mean surface energy. The records give the forms so found, but a film with no such start may have missed as much."], "members": [{"member": "n = 1", "note": "The bare film that its change counts from is only metastable, 0.33 J/m² over one that has left the phase, in r²SCAN+rVV10.", "r²SCAN+rVV10": 0.049, "r²SCAN": 0.105, "PBEsol": 0.128, "LDA": -0.007, "one-shot HSE06": 0.277, "HSE06": 0.268}, {"member": "n = 2", "note": "The bare film that its change counts from is only metastable, 0.33 J/m² over one that has left the phase, in r²SCAN+rVV10.", "r²SCAN+rVV10": 0.09, "r²SCAN": 0.181, "PBEsol": 0.048, "LDA": -0.224, "one-shot HSE06": 0.283, "HSE06": 0.273}], "agreement": {"margin": 0.03, "all methods": {"on_each_member's_sign": {"agree": 0, "disagree": 1, "too_close_to_tell": 1}, "on_each_pair's_order": {"agree": 0, "disagree": 1}}, "r²SCAN against r²SCAN+rVV10": {"on_each_member's_sign": {"agree": 2, "disagree": 0}, "on_each_pair's_order": {"agree": 1, "disagree": 0}, "mean_difference": 0.0735, "mean_absolute_difference_as_percent_of_the_mean_size": 105.8, "mean_absolute_difference_in_changes_between_members_as_percent_of_their_mean_size": 85.4}, "PBEsol against r²SCAN+rVV10": {"on_each_member's_sign": {"agree": 2, "disagree": 0}, "on_each_pair's_order": {"agree": 0, "disagree": 1}, "mean_difference": 0.0185, "mean_absolute_difference_as_percent_of_the_mean_size": 87.1, "mean_absolute_difference_in_changes_between_members_as_percent_of_their_mean_size": 295.1}, "LDA against r²SCAN+rVV10": {"on_each_member's_sign": {"agree": 0, "disagree": 1, "too_close_to_tell": 1}, "on_each_pair's_order": {"agree": 0, "disagree": 1}, "mean_difference": -0.185, "mean_absolute_difference_as_percent_of_the_mean_size": 266.2, "mean_absolute_difference_in_changes_between_members_as_percent_of_their_mean_size": 629.3}, "one-shot HSE06 against r²SCAN+rVV10": {"on_each_member's_sign": {"agree": 2, "disagree": 0}, "on_each_pair's_order": {"agree": 0, "disagree": 0, "too_close_to_tell": 1}, "mean_difference": 0.211, "mean_absolute_difference_as_percent_of_the_mean_size": 302.9, "mean_absolute_difference_in_changes_between_members_as_percent_of_their_mean_size": 85.4}, "HSE06 against r²SCAN+rVV10": {"on_each_member's_sign": {"agree": 2, "disagree": 0}, "on_each_pair's_order": {"agree": 0, "disagree": 0, "too_close_to_tell": 1}, "mean_difference": 0.201, "mean_absolute_difference_as_percent_of_the_mean_size": 289.2, "mean_absolute_difference_in_changes_between_members_as_percent_of_their_mean_size": 87.8}}}, {"quantity": "the mean surface stress, in N/m", "methods_and_checks": ["Single points, in VASP unless another code is named, on r²SCAN+rVV10 structures that the learned potential PET-MAD searched, at 0 K with static nuclei. One-shot HSE06 is HSE06's energy and levels on r²SCAN+rVV10's orbitals, without self-consistency. It hasn't been checked against measurements. A search with twice the effort, from another seed, found a lower form, by over 0.02 J/m², in 3 of 34 films with an ending or moved ions that keep their phase. The largest gain was 0.09 J/m², or 8% of their mean surface energy. The records give the forms so found, but a film with no such start may have missed as much."], "members": [{"member": "n = 1", "note": "The bare film that its change counts from is only metastable, 0.33 J/m² over one that has left the phase, in r²SCAN+rVV10.", "r²SCAN+rVV10": 3.65}, {"member": "n = 2", "note": "The bare film that its change counts from is only metastable, 0.33 J/m² over one that has left the phase, in r²SCAN+rVV10.", "r²SCAN+rVV10": -1.04}]}]}